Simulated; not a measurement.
{"formula": "MnCr2MoO8", "space_group": "Cmmm", "property": "magnetocrystalline anisotropy and orbital moments", "method": {"name": "r²SCAN with spin–orbit coupling, by second variation with a local stand-in for r²SCAN's exchange–correlation kernel in the spins' response", "program": "dft", "known_error": "On 20 ferromagnetic metals in our tests, given their measured structures and orders, it had the measured easy direction for 15 and the anisotropy constant within a factor of two for 10, but another order can reverse its sign."}, "notes": ["These values belong to the calculated collinear order, which may well not be the real one, and another order would have others.", "The finest k-mesh has 3,360 points, with 76 empty bands and a smearing of 0.1 eV.", "An element's sites are numbered as they come in the structure.", "The remaining notes are on the crystal's structure and ground state.", "r²SCAN+U can choose the wrong magnetic order, or give one to a crystal that really has none."], "caution": "The crystal's structure or ground state is in some doubt; see the notes after the results.", "structure": {"cell": {"a": 6.33, "b": 6.382, "c": 5.951}, "sites": [["Mn", "2a", 0, 0, 0], ["Cr", "4l", 0, 0.5, 0.2427], ["Mo", "2d", 0, 0, 0.5], ["O", "4g", 0.303, 0, 0], ["O", "4h", 0.3038, 0, 0.5], ["O", "8n", 0, 0.1947, 0.2452]], "relaxed_in": "r²SCAN+U (U = 1.7 eV on Mn, 1 eV on Cr and 2.7 eV on Mo)", "starting_structure": "a calculated one from the Alexandria database"}, "values": {"anisotropy_constant_MJ_per_m3": null}, "ground_state": {"method": "r²SCAN+U", "program": "dft", "energy_above_hull_meV_per_atom": 38, "magnetic_order": "ferromagnetic"}, "notes_on_the_results": {"notes": ["None of the figures below is given as a value, since it is an oxide or a halide that comes out as a metal, which is often false and then spoils the anisotropy.", "Spin–orbit coupling is added to the collinear state by second variation. In r²SCAN the spin moments within atomic spheres are Mn 2.74, Cr 2.15, Mo 0.46, O1 −0.03 μB. This calculation leaves out the U, so its moments and gap differ from the ground state's. The net spin moment gives μ₀M = 0.87 T. The magnetic atoms are taken to be those of Mn, Cr and Mo.", "The easiest direction comes out as b. Spins along a cost 0.0146 meV per magnetic atom more, and along c, the hardest, 0.0192. The barrier between the first two is K = 0.078 MJ/m³, to within about 0.008 from the k-points and their smearing.", "Orbital moments within atomic spheres, in second variation, with the spins along b and then along a, and positive where parallel to the atom's spin: Mn −0.016 and −0.020; Cr −0.030 and −0.027; Mo −0.026 and −0.028 μB.", "The remaining notes are on the crystal's structure and ground state.", "The crystal comes out as a metal with its U, which suits insulators: a U favours moments, and an order of charges or orbitals that would open a gap can be missed."]}, "run_times": {"this_property": ["r²SCAN single point with force-theorem magnetic anisotropy, 2 runs (12 atoms, 420 k-points, spin-polarised): 41 s and 2.1 min (3,360-point k-mesh for the non-self-consistent bands) on 16 vCPUs (AMD EPYC).", "pymatgen, Ewald sums of magnetic dipoles: 1 s on 4 vCPUs (AMD EPYC).", "Together these used 44 vCPU-minutes."]}}